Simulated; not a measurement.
{"fragment": "Ir(C2H4)2(acac)", "formula": "IrC9H15O2", "abbreviations": {"acac": "acetylacetonate, C5H7O2"}, "face": "Ir(211)", "about": "Part of a network of reactions for the thermal atomic layer deposition of Ir on itself. The slab was cut from the crystal at rev-vdW-DF2's lattice (a = 3.859 Å), and is 8.5 Å thick, with its lowest 50% of atoms held. It has (111) terraces three atoms wide, between (100) steps. In rev-vdW-DF2's tests of this slab with Cl, CO and an adatom, a finer k-mesh than the energies' moved an energy of adsorption by up to 0.008 eV (0.4%), a wider cell (where the site was the same) by 0.009 eV (0.5%), and more held layers by 0.02 eV (1.2%), where the percentages are of those energies' mean size.", "method": "Plane-wave PAW DFT. rev-vdW-DF2 made the structures and vibrations, from starts that learned potentials proposed, and r²SCAN+rVV10, optB88-vdW and RPBE are single points on those structures. optB88-vdW is close kin to rev-vdW-DF2, so their agreement shows little, and RPBE has no dispersion, so it binds large fragments too weakly. A star marks what is adsorbed. Each fragment is alone in its cell on a clean face, where a film that grows is crowded and rough. Energies are electronic, with no zero-point energy unless they say so. The slab is Ir120, with its lowest 60 atoms held, in a cell of 1.82 nm² by 25 Å, with a dipole correction. Its k-mesh is 2×2 shifted for structures and 2×2 shifted for energies, which are extrapolated from a Gaussian smearing of 0.2 eV. Each energy had a search for lower electronic states. rev-vdW-DF2's also tested for a magnet, and the other methods have spin only where it found one. Free molecules and solids were relaxed in rev-vdW-DF2 too, in cells and meshes of their own, and each method has one cutoff for them and the slab. Atoms count as bonded within 1.22 times the sum of their covalent radii plus 0.1 Å, and hollows of different stacking aren't told apart. Wavenumbers are with the slab held still, so by the reduced mass the stretch of a bond to one of its atoms is too low, by up to about half where that atom is much the lighter.", "search": "The learned potential PET-MAD relaxed 112 starts, which were made by bringing the free molecule down onto the face, and as that could put its centre on the slab, 72 more that were docked. It then tried 96 changes to the lowest. Another learned potential relaxed 144 more starts. DFT relaxed 4 of the proposed structures.", "known_errors": ["Against 9 binding energies of H, O and small molecules on Ru, Rh and Ir, derived from measurements, the mean absolute error was 0.33 eV (29% of the mean size) in rev-vdW-DF2, 0.49 (43%) in r²SCAN+rVV10, 0.33 (29%) in optB88-vdW and 0.29 (25%) in RPBE. In rev-vdW-DF2, all of them were too strong. RPBE's error is mostly that of NH₃ and two alkanes, which it binds too weakly or not at all. In rev-vdW-DF2, 7 differences between them of over 0.2 eV (0.61 on average) were 25% off, and 100% had the right sign. So rev-vdW-DF2 missed our pass mark (0.2 eV and 25%, with differences under 50% off and 85% right in sign). Trends between faces are barely tested. No measured case had a halogen, a precursor or a large ligand, or was on Mo or a compound.", "In all 26 whole reactions that were checked against tabulated enthalpies (of metal halides, carbonyls and RuO₄), all four methods put the way from the gaseous precursor to the film too far uphill, by a mean 1.6 to 1.9 eV a molecule (47% to 57% of the mean size). Their spread doesn't show this error, and how it's shared among the steps is unknown.", "A random 75 early fragments were searched again, about three times as hard and from another seed. In rev-vdW-DF2 that found a state over 0.1 eV lower (3% of a mean formation energy) in 6 of them, by at most 0.8 eV. The larger ones among them had had about 50 to 65 starts on PET-MAD, where later ones have 112."], "first_starts_that_became_something_else_on_PET-MAD": {"IrH(CH2CH)(C2H4)(acac)*": 12, "Ir(CH2CH)(C2H4)(acac)* + H*": 4}, "adsorption_energy_eV": {"reaction": "Ir(C2H4)2(acac)(g) → Ir(C2H4)2(acac)*", "rev-vdW-DF2": -3.2, "r²SCAN+rVV10": -3.92, "optB88-vdW": -3.1, "RPBE": -0.46, "range": "3.46 eV, 130% of their mean size (0.82 eV without RPBE)", "signs": "agree"}, "formation_energy_eV": {"reaction": "Ir(solid) + 9 CH4(g) + 2 H2O(g) → Ir(C2H4)2(acac)* + 12.5 H2(g)", "rev-vdW-DF2": 7.32, "r²SCAN+rVV10": 7.71, "optB88-vdW": 7.15, "RPBE": 11.21, "range": "4.06 eV, 49% of their mean size (0.56 eV without RPBE)", "signs": "agree"}, "desorption": {"about": "Whole, by detailed balance with an ideal gas, assuming that every collision sticks with no barrier, on 15 sites a nm². It may react sooner. The adsorbate's atoms vibrate harmonically on a rigid slab, with imaginary modes and those under 50 cm⁻¹ raised to that, which understates the entropy of what is loosely bound.", "°C": [200, 300, 400], "rev-vdW-DF2_zero_point_change_on_adsorbing_eV": -0.09, "free_energy_of_adsorption_at_10_Pa_eV": {"rev-vdW-DF2": [-1.68, -1.34, -1.01], "r²SCAN+rVV10": [-2.39, -2.06, -1.73], "optB88-vdW": [-1.57, -1.24, -0.91]}, "log10_rate_constant_per_s": {"rev-vdW-DF2": [-14.2, -8.2, -4.0], "r²SCAN+rVV10": [-21.9, -14.5, -9.4], "optB88-vdW": [-13.1, -7.3, -3.2], "range": [8.8, 7.2, 6.2]}, "unbound_at_this_structure_or_too_weakly_bound_for_a_rate_in": ["RPBE"]}, "in_rev-vdW-DF2": {"bonded": "Ir to 2 Ir; C to 1 Ir (×3); H to 1 Ir; O to 1 Ir (×2)", "bonds_to_the_slab_Å": {"Ir1–Ir(s)": [2.69, 2.85], "C2–Ir(s)": [2.22], "H4–Ir(s)": [1.77], "C18–Ir(s)": [2.21], "O19–Ir(s)": [2.07], "C20–Ir(s)": [2.22], "O27–Ir(s)": [2.33]}, "own_bonds_Å": {"Ir1–C2": 2.16, "C2–H4": 1.23, "Ir1–C5": 2.08, "C2–C5": 1.44, "Ir1–C8": 2.14, "Ir1–C11": 2.09, "C8–C11": 1.44, "C14–C18": 1.51, "Ir1–O19": 2.29, "C18–O19": 1.38, "C18–C20": 1.45, "C20–C22": 1.43, "C22–C23": 1.5, "Ir1–O27": 2.14, "C22–O27": 1.32}, "bader_charge_e": -0.16, "bader_charges_e": {"Ir1": 0.7, "C2": -0.21, "C5": -0.07, "C8": -0.1, "C11": -0.09, "C14": 0.04, "C18": 0.47, "O19": -0.98, "C20": -0.1, "C22": 0.67, "C23": 0.01, "O27": -1.06}, "work_function_eV": {"clean": 5.53, "with_it": 4.49}, "d_band_centre_of_the_bonded_atoms_when_clean_eV": -2.06, "largest_move_of_a_slab_atom_Å": 0.11, "wavenumbers_cm-1": "47 59 73 100 104 121 133 141 160 165 178 186 209 226 238 260 293 305 325 355 380 390 398 440 502 523 531 538 566 633 668 778 797 815 847 852 875 896 916 953 966 983 998 1007 1010 1012 1083 1095 1151 1168 1173 1196 1236 1240 1307 1337 1352 1367 1400 1408 1414 1416 1422 1436 1437 1461 1814 2909 2921 2974 2984 2996 2997 3024 3031 3032 3041 3056 3064 3081 3103", "poses_and_their_eV_above_it_on_the_structures_mesh": [["Ir to 2 Ir; C to 1 Ir (×3); H to 1 Ir; O to 1 Ir (×2)", 0.0], ["Ir to 3 Ir; C to 1 Ir (×4); O to 1 Ir", 0.17], ["Ir to 2 Ir; C to 1 Ir (×3); O to 1 Ir", 0.23]], "structure_Å": "Ir1 0.00 0.00 2.04; C2 1.18 -1.81 2.14; H3 0.59 -2.72 2.21; H4 2.33 -2.02 1.76; C5 1.29 -1.00 3.32; H6 2.18 -0.37 3.47; H7 0.84 -1.39 4.24; C8 -1.38 -0.10 3.67; H9 -1.98 0.81 3.74; H10 -0.96 -0.43 4.62; C11 -1.71 -1.06 2.64; H12 -1.53 -2.12 2.81; H13 -2.55 -0.86 1.97; C14 2.79 3.57 2.59; H15 2.93 3.26 3.64; H16 2.70 4.66 2.53; H17 3.68 3.26 2.02; C18 1.57 2.89 2.03; O19 1.71 1.51 2.01; C20 0.26 3.48 2.23; H21 0.24 4.45 2.71; C22 -1.02 2.88 2.04; C23 -2.25 3.65 2.42; H24 -3.09 3.38 1.76; H25 -2.53 3.35 3.45; H26 -2.09 4.73 2.41; O27 -1.26 1.67 1.59; Ir(s) -0.45 -0.78 -0.66; Ir(s) 1.48 0.99 0.03; Ir(s) 1.96 -1.72 0.06; Ir(s) 0.86 3.69 0.10; Ir(s) -1.01 1.88 -0.71"}, "run_times": ["a search for a fragment's poses with the learned potential PET-MAD (147 atoms): 2,318 s on 16 vCPUs (AMD EPYC).", "relaxations with a learned potential, and not DFT (147 atoms): 59 s on one shared H100.", "rev-vdW-DF2 relaxation of a slab, 5 runs (120 to 147 atoms): 117 to 5,351 s each on 16 vCPUs (AMD EPYC, Intel Xeon).", "rev-vdW-DF2 single point on a slab, with a search for lower electronic states, 3 runs (120 to 147 atoms): 74 to 692 s each on 16 vCPUs (AMD EPYC).", "r²SCAN+rVV10 single point on a slab, with a search for lower electronic states, 2 runs (120 to 147 atoms): 294 to 632 s each on 16 vCPUs (AMD EPYC, Intel Xeon).", "optB88-vdW single point on a slab, with a search for lower electronic states, 2 runs (120 to 147 atoms): 106 to 217 s each on 16 vCPUs (AMD EPYC, Intel Xeon).", "RPBE single point on a slab, with a search for lower electronic states, 2 runs (120 to 147 atoms): 81 to 97 s each on 16 vCPUs (AMD EPYC).", "rev-vdW-DF2 force constants of an adsorbate by finite differences in the DFT code, 5 runs (147 atoms): 1,488 to 4,903 s each on 16 vCPUs (AMD EPYC, Intel Xeon)."]}